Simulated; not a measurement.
{"material": "amorphous Zr₈₁Ti₁₉ oxide", "nominal_atomic_percent": {"O": 66.67, "Ti": 6.33, "Zr": 27.0}, "how_its_cells_were_made": "The learned potential PET-MAD-S 1.6 cooled 6 melts of about 100 atoms (starting temperature 3300 to 3800 K) at 73 to 740 K/ps, with its pressure corrected to DFT's, to 45% of their starting temperature, and then to 300 K in a few ps. VASP, in r²SCAN+rVV10 without spin, then relaxed each glass's atoms and volume at 0 K. Springs kept the hot anions from pairing. So fast a quench leaves more disorder than a real glass has, and the composition may really crystallise or unmix.", "cell": "Number 4 of 6. One cell's values scatter about the glass's.", "atoms_in_the_cell": {"O": 66, "Ti": 6, "Zr": 27}, "structure": {"method": "A learned potential's quench, last relaxed in r²SCAN+rVV10 by our DFT code.", "cubic_cell_side_angstrom": 10.652, "positions_angstrom": {"O": [[6.48, 4.65, 1.43], [1.74, 2.56, 2.97], [9.0, 6.59, 5.97], [9.65, 3.89, 5.88], [0.17, 2.36, 9.23], [5.45, 2.08, 9.53], [7.09, 3.97, 9.73], [3.54, 0.07, 10.04], [4.45, 4.17, 7.65], [7.44, 1.88, 0.86], [1.04, 0.45, 1.05], [4.24, 8.66, 8.39], [6.71, 4.81, 6.69], [3.7, 7.97, 4.38], [2.85, 2.19, 8.3], [9.43, 5.86, 9.69], [0.43, 0.2, 4.3], [0.62, 7.46, 10.45], [9.0, 8.75, 0.03], [1.94, 9.12, 2.43], [2.04, 9.06, 6.95], [7.71, 7.16, 8.64], [1.47, 4.72, 0.04], [6.5, 1.29, 7.27], [6.06, 9.85, 2.57], [7.25, 0.85, 4.61], [9.32, 9.29, 7.42], [1.1, 0.75, 7.22], [8.85, 9.38, 4.85], [4.6, 5.27, 4.74], [4.1, 0.17, 7.05], [3.9, 0.54, 2.23], [1.3, 2.71, 5.61], [5.99, 9.91, 10.49], [4.05, 3.82, 2.33], [4.29, 4.44, 10.51], [7.01, 4.17, 4.18], [8.52, 6.11, 1.49], [2.98, 6.23, 9.28], [1.31, 5.58, 4.8], [9.25, 10.27, 2.12], [3.13, 8.27, 0.15], [4.94, 7.69, 1.83], [0.59, 7.2, 7.83], [9.38, 0.94, 6.13], [9.42, 2.63, 3.35], [5.72, 6.85, 10.02], [2.68, 6.07, 2.05], [6.63, 9.52, 7.98], [5.88, 2.25, 2.77], [0.57, 8.07, 4.94], [8.81, 0.57, 9.8], [0.67, 4.65, 2.36], [3.2, 0.21, 4.72], [8.54, 2.87, 8.01], [9.3, 5.28, 3.84], [5.56, 7.27, 6.69], [2.57, 2.56, 0.24], [5.71, 9.57, 5.22], [7.32, 7.13, 3.9], [3.09, 6.57, 6.69], [4.55, 2.45, 5.06], [0.89, 9.67, 9.57], [10.65, 7.43, 2.4], [1.33, 4.48, 7.6], [9.4, 3.85, 0.79]], "Ti": [[4.79, 5.56, 6.47], [8.26, 5.02, 5.54], [1.37, 5.99, 6.64], [5.18, 3.71, 3.85], [6.02, 7.83, 8.4], [2.27, 3.83, 1.62]], "Zr": [[5.7, 8.11, 3.64], [9.32, 7.48, 4.13], [1.68, 0.97, 9.72], [1.96, 0.53, 2.97], [10.55, 5.8, 0.81], [9.61, 7.85, 8.92], [2.9, 1.67, 6.31], [3.9, 8.89, 6.27], [4.37, 9.61, 1.03], [8.21, 4.21, 2.46], [10.43, 2.44, 7.17], [5.27, 0.66, 3.93], [7.83, 10.45, 0.61], [5.16, 0.23, 8.74], [1.94, 7.31, 3.48], [0.35, 3.81, 4.15], [3.95, 6.4, 0.48], [8.85, 2.58, 10.01], [2.73, 4.07, 9.19], [5.51, 3.0, 0.78], [0.26, 9.18, 0.97], [6.42, 3.18, 7.94], [0.21, 9.78, 6.16], [9.11, 0.7, 3.84], [2.23, 8.1, 8.93], [7.64, 10.39, 6.4], [7.51, 5.84, 10.42]]}}, "density": {"method": "The volume that VASP's r²SCAN+rVV10 gave after the learned potential's quench.", "known_error": "It was 4% from the measured density (root mean square) in 45 oxide glasses and dense films.", "g_per_cm3": 5.23}, "thermal_conductivity": {"method": "Calculated by the harmonic theory of Allen and Feldman, in r²SCAN+rVV10 without spin, by our plane-wave PAW DFT code. That relaxed the cell's atoms again at its volume, to 0.003 eV/Å, and found its force constants by perturbation theory, at 500 eV and Γ. They were interpolated to 4×4×4 wavevectors, with the long-ranged forces of the Born charges. A mode's diffusivity sums its couplings to the others by the heat flux, and we gave that sum's delta function a Gaussian's standard deviation of 1.2 meV, which is four spacings of the lower half of the modes. The modes have Bose–Einstein statistics, and the structure is frozen at every temperature. Anharmonicity, the long free paths of sound waves, any electrons' heat and a film's interfaces are left out.", "known_error": "It usually reads low, and it failed its check on films. For about 55 bulk oxide glasses at room temperature, it gave a median 0.8 of the measured value, and 0.65 to 1.1 for eight in ten. About a quarter of those were measured as diffusivities, which we multiplied by our own heat capacities. For 19 oxide and nitride films the median was 0.8 too, but that range was 0.5 to 1.6, and it predicted the changes between one laboratory's films no better than assuming none. In–Zn and In–Ga–Zn oxides read 0.45 to 0.75, and no oxide of Hf or Zr could be checked. Other temperatures are nearly unchecked, and the cold values can be much lower still, as Si₃N₄'s was at 100 K.", "at_300_k_w_per_m_k": 1.12, "along_x_y_and_z_at_300_k_w_per_m_k": [1.11, 1.06, 1.18], "by_temperature_w_per_m_k": {"100 K": 0.522, "150 K": 0.754, "200 K": 0.92, "250 K": 1.04, "300 K": 1.12, "400 K": 1.22, "500 K": 1.27, "600 K": 1.3}}, "dielectric_response": {"method": "Perturbation theory in r²SCAN+rVV10 by our DFT code, on a shifted 2×2×2 mesh, with the ions' part from the harmonic modes at Γ. One soft mode can dominate that part in a cell.", "known_error": "These weren't themselves checked against measurements. In 356 oxide cells both constants were a median 2% above those of a method in VASP, whose static constant erred by about 25% against measured oxides. That one was 1.6 to 1.8 times too high for five of nine films with much La or Zr, and only 0.4 to 0.6 of the four highest measured constants, those of Nb₂O₅, SrTa₂O₆, LaLuO₃ and a bismuth borate.", "electronic_dielectric_constant": 4.87, "static_dielectric_constant": 23.3, "mean_born_charges_e": {"O": -2.6, "Ti": 4.92, "Zr": 5.27}}, "notes_on_the_results": {"remarks": ["2 of the 6 melts showed Bragg peaks at first, and ended amorphous only when cooled again, faster."]}, "run_times": ["r²SCAN+rVV10 relaxation, perturbation theory with a field and Allen–Feldman sums in our DFT code (99 atoms): 596 s on 16 vCPUs (AMD EPYC)."]}